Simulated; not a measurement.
{"material": "amorphous SiO₂/largely crystalline HfO₂ with an oxide layer of 50% Ga and 50% In", "family": "dipole layers between amorphous silica and largely crystalline hafnia", "design": {"dopant": "Ga", "codopant": "In", "share": 50}, "added_cations_1e14_per_cm2": {"Ga": 3.63, "In": 3.63}, "method": "Learned potentials made this structure. NEP89 quenched the two films, and PET-MAD relaxed them, and then, with every mass set to 25 u, melted the middle of the stack at 5000 K, held it at 3200 K for 4.5 ps, cooled it to 1400 K in 9 ps and then to 100 K, and relaxed it. r²SCAN at 500 eV (PAW, Γ point, dipole correction) then relaxed it for up to 12 steps, towards 0.12 eV/Å. Atoms tagged 0 stayed where the potentials put them, and those tagged 2 moved as one body. The undoped stacks' and crystalline oxides' values were calculated beforehand in the DFT code, with the same PAW files. A threshold shift is the vacuum step of a blank, which is the same stack with a layer of HfO₂, less this stack's.", "check_against_measurements": "This method missed its check: for six elements, differences between mean shifts were 0.32 V off, where 0.25 was allowed and predicting no change gives 0.44. That supports a large change's direction, and not its size. The other quantities are unchecked. No measured shift was compared for Ga. No measured shift was compared for In.", "limits": "There is no silicon channel, gate metal or fixed charge, and the layer was put at the interface by hand. The potentials have no explicit long-range electrostatics. PET-MAD's energies favour large dipoles more than r²SCAN's do, so it probably exaggerates differences between layers. The slab's free faces can set its gap. The melt's height is fixed by an assumed volume for each oxide, which the added thickness mostly repeats.", "note": "This is one small glass. Its step scatters from glass to glass by 0.6 to 1.2 V, depending on the layer, so only the mean of many is a prediction. A state's shares are as the DFT code divides it among the atoms, and another division would give other shares.", "zero_of_the_shifts": "The blank only adds HfO₂ to HfO₂, which should shift nothing, yet its vacuum step lies 0.26 ± 0.05 V from that of the stack with no layer, for an unknown cause. So the zero of these shifts is unsure by about that much, and those from the blank were mostly more negative than the measured ones. This layer's mean shift is negative from the blank and positive from the stack with no layer, so the calculation doesn't show which way it moves a threshold.", "threshold_shift_of_all_cells_V": {"mean": -0.091, "standard_error": 0.069, "cells": 128, "mean_from_the_stack_with_no_layer": 0.173}, "r2SCAN": {"vacuum_step_hafnia_less_silica_eV": -1.14, "slab_gap_eV": 3.064, "highest_filled_state_shares": {"Si": 0.0, "O": 0.95, "Hf": 0.05, "Ga": 0.0, "In": 0.0}, "lowest_empty_state_shares": {"Si": 0.03, "O": 0.56, "Hf": 0.04, "Ga": 0.09, "In": 0.28}, "threshold_shift_V": -0.34, "largest_force_left_eV_per_angstrom": 0.116, "dopants": {"Ga": {"effective_coordination_number": 3.77, "oxygen_bond_angstrom": 1.856, "share_of_its_oxygens_on_Si": 0.5, "share_of_its_oxygens_on_Hf": 0.56}, "In": {"effective_coordination_number": 4.44, "oxygen_bond_angstrom": 2.112, "share_of_its_oxygens_on_Si": 0.28, "share_of_its_oxygens_on_Hf": 0.72}}, "Si_O_Si_bridges": 41, "oxygens_on_one_Si": 14, "O_O_bonds": 0}, "structure_from_the_learned_potentials": {"cell_angstrom": [10.5, 10.5, 29.0], "elements": "Si O Si O O O O O O Si O O Si O O O Si O O O Si O O O Si O O O O O Si O Si Si Si Si Si Si O O O O O Si Si O O O Si O O Si O Si Si O O Si O Si O O O O Si O O O O O Si O O Hf O O O O O O O O Hf Hf O Hf O O Hf O O O O O O O O O Hf Hf Hf Hf Hf Hf Hf O Hf O O O O O Hf Hf Hf Hf O O O Hf O O O Hf O O O Hf O O O O O Hf Hf O O O O Hf O Hf O O O Ga O In In O In O Ga Ga In O O Ga O O O O O O", "tags": "00101001100001000111111100000101000011100011011011010110011001000110111021122122111211212121211222121211122111121121221122221122221212211212122111111111111111111111", "positions_angstrom": [[4.132, 8.754, 5.985], [2.688, 8.373, 5.283], [0.019, 8.923, 12.919], [7.721, 10.191, 6.346], [8.9, 9.061, 12.886], [3.812, 10.216, 6.592], [1.936, 1.716, 6.103], [4.296, 2.723, 10.271], [8.602, 0.69, 14.998], [5.612, 3.394, 6.697], [0.353, 2.418, 8.193], [10.269, 0.332, 6.699], [8.254, 7.881, 8.52], [9.399, 2.843, 10.364], [8.756, 3.938, 7.955], [3.432, 5.638, 8.403], [9.342, 2.672, 8.786], [2.422, 1.189, 11.165], [3.004, 0.456, 13.81], [5.998, 10.474, 13.516], [4.297, 8.857, 10.76], [5.782, 5.231, 10.275], [8.405, 3.836, 12.527], [1.482, 6.22, 10.018], [0.407, 1.832, 6.655], [3.043, 1.366, 8.372], [9.001, 9.326, 8.503], [4.945, 4.82, 6.273], [0.233, 7.231, 5.604], [3.659, 8.87, 12.226], [9.237, 6.753, 6.043], [3.42, 8.006, 9.732], [8.638, 3.799, 6.328], [2.546, 6.866, 9.028], [3.883, 5.871, 6.848], [1.753, 7.31, 6.13], [0.901, 6.386, 11.512], [8.71, 4.919, 15.298], [4.449, 10.398, 10.165], [9.83, 2.774, 5.827], [2.514, 5.866, 5.953], [5.71, 3.415, 8.301], [8.327, 1.283, 12.207], [1.878, 1.002, 12.697], [7.04, 8.724, 6.127], [7.308, 6.176, 12.239], [0.628, 7.975, 11.746], [8.46, 1.379, 8.308], [5.62, 3.606, 9.887], [6.822, 2.861, 10.651], [4.424, 7.41, 6.873], [8.783, 5.393, 12.472], [5.634, 8.903, 5.323], [6.564, 6.593, 10.763], [8.205, 2.645, 11.444], [9.16, 6.843, 7.666], [8.917, 5.226, 5.615], [3.551, 1.286, 9.958], [7.821, 7.096, 9.869], [3.354, 1.25, 6.804], [6.888, 8.104, 7.648], [9.892, 5.745, 11.408], [7.098, 3.296, 6.031], [4.581, 2.198, 6.292], [8.854, 0.055, 7.458], [1.268, 2.378, 13.362], [5.085, 8.841, 18.772], [1.863, 7.658, 7.75], [5.686, 7.943, 10.966], [8.878, 8.774, 16.053], [8.255, 10.21, 16.346], [8.114, 7.74, 5.38], [9.135, 1.611, 23.663], [2.81, 10.331, 15.937], [10.305, 1.902, 19.327], [6.326, 1.609, 23.713], [9.136, 5.113, 23.66], [4.451, 1.278, 15.778], [1.396, 3.36, 21.901], [3.891, 8.61, 23.664], [1.566, 8.746, 16.703], [2.436, 6.405, 18.911], [5.81, 8.094, 16.92], [10.43, 10.358, 23.29], [4.418, 3.576, 17.976], [5.696, 3.594, 19.579], [3.886, 1.616, 23.659], [3.284, 4.523, 15.37], [7.763, 1.61, 22.19], [8.235, 8.678, 20.016], [3.927, 6.859, 21.704], [2.856, 8.678, 20.083], [9.141, 8.612, 23.663], [7.138, 7.102, 17.977], [4.167, 8.897, 15.666], [3.883, 5.113, 23.664], [6.325, 5.109, 23.714], [3.92, 3.367, 21.704], [8.533, 6.743, 19.257], [5.18, 6.86, 23.29], [10.468, 7.542, 16.018], [2.514, 5.111, 22.188], [1.475, 1.594, 18.416], [4.219, 7.053, 19.501], [1.42, 8.311, 18.616], [6.646, 3.36, 21.9], [10.432, 6.86, 23.285], [4.498, 6.586, 17.407], [1.58, 3.552, 17.748], [5.356, 1.449, 19.313], [1.171, 1.088, 16.299], [9.172, 3.359, 21.706], [3.28, 4.489, 13.464], [3.136, 4.984, 17.265], [7.762, 5.11, 22.189], [9.174, 0.016, 19.576], [9.175, 10.359, 21.706], [1.076, 5.111, 23.711], [9.68, 3.651, 15.752], [4.096, 10.492, 19.633], [1.075, 1.609, 23.717], [6.332, 8.612, 23.715], [6.649, 10.359, 21.898], [5.175, 3.36, 23.288], [1.819, 5.565, 12.549], [7.062, 3.195, 18.093], [6.651, 6.862, 21.903], [5.183, 10.358, 23.288], [1.399, 10.361, 21.901], [3.925, 10.357, 21.707], [9.786, 5.001, 18.839], [9.175, 6.862, 21.703], [2.644, 1.455, 20.052], [2.518, 8.611, 22.19], [2.512, 1.611, 22.19], [0.614, 10.063, 19.109], [6.629, 10.109, 16.574], [1.402, 6.862, 21.896], [7.542, 4.997, 20.09], [10.426, 3.359, 23.29], [6.288, 7.491, 14.888], [7.767, 8.61, 22.191], [1.082, 8.609, 23.713], [10.155, 7.559, 18.285], [4.665, 5.891, 13.252], [6.242, 5.851, 14.088], [3.076, 0.168, 17.883], [8.812, 3.306, 19.473], [10.412, 1.889, 14.888], [9.122, 5.957, 16.444], [4.898, 8.575, 13.76], [1.265, 5.954, 16.496], [0.153, 4.713, 17.275], [4.742, 1.33, 13.942], [5.811, 1.741, 17.243], [7.896, 1.51, 20.16], [4.891, 5.302, 19.946], [7.867, 10.488, 13.337], [0.651, 10.436, 12.788], [7.156, 4.597, 15.011], [9.266, 5.743, 13.972], [8.792, 0.436, 17.649], [0.55, 8.262, 14.287], [4.424, 2.899, 13.155]]}, "structure_after_r2SCAN": {"cell_angstrom": [10.5, 10.5, 29.0], "elements": "Si O Si O O O O O O Si O O Si O O O Si O O O Si O O O Si O O O O O Si O Si Si Si Si Si Si O O O O O Si Si O O O Si O O Si O Si Si O O Si O Si O O O O Si O O O O O Si O O Hf O O O O O O O O Hf Hf O Hf O O Hf O O O O O O O O O Hf Hf Hf Hf Hf Hf Hf O Hf O O O O O Hf Hf Hf Hf O O O Hf O O O Hf O O O Hf O O O O O Hf Hf O O O O Hf O Hf O O O Ga O In In O In O Ga Ga In O O Ga O O O O O O", "tags": "00101001100001000111111100000101000011100011011011010110011001000110111021122122111211212121211222121211122111121121221122221122221212211212122111111111111111111111", "positions_angstrom": [[4.132, 8.754, 5.985], [2.688, 8.373, 5.283], [-0.135, 9.018, 12.836], [7.721, 10.191, 6.346], [8.751, 9.192, 12.93], [3.812, 10.216, 6.592], [1.936, 1.716, 6.103], [4.296, 2.762, 10.268], [8.44, 1.061, 14.909], [5.612, 3.394, 6.697], [0.353, 2.418, 8.193], [10.269, 0.332, 6.699], [8.254, 7.881, 8.52], [9.392, 2.885, 10.356], [8.756, 3.938, 7.955], [3.432, 5.638, 8.403], [9.342, 2.672, 8.786], [2.358, 1.313, 11.116], [2.878, 0.71, 13.748], [5.856, 10.734, 13.485], [4.26, 8.904, 10.751], [5.688, 5.325, 10.239], [8.394, 3.789, 12.59], [1.441, 6.266, 10.003], [0.407, 1.832, 6.655], [3.043, 1.366, 8.372], [9.001, 9.326, 8.503], [4.945, 4.82, 6.273], [0.233, 7.231, 5.604], [3.564, 8.957, 12.188], [9.237, 6.753, 6.043], [3.423, 8.004, 9.729], [8.638, 3.799, 6.328], [2.546, 6.866, 9.028], [3.883, 5.871, 6.848], [1.753, 7.31, 6.13], [0.77, 6.417, 11.462], [8.66, 5.238, 15.305], [4.408, 10.446, 10.167], [9.83, 2.774, 5.827], [2.514, 5.866, 5.953], [5.71, 3.415, 8.301], [8.194, 1.234, 11.99], [1.705, 1.115, 12.604], [7.04, 8.724, 6.127], [7.272, 6.184, 12.206], [0.345, 7.965, 11.69], [8.46, 1.379, 8.308], [5.582, 3.688, 9.873], [6.824, 3.048, 10.641], [4.424, 7.41, 6.873], [8.731, 5.36, 12.44], [5.634, 8.903, 5.323], [6.514, 6.655, 10.752], [8.179, 2.681, 11.411], [9.16, 6.843, 7.666], [8.917, 5.226, 5.615], [3.524, 1.34, 9.959], [7.794, 7.124, 9.87], [3.354, 1.25, 6.804], [6.888, 8.104, 7.648], [9.833, 5.632, 11.338], [7.098, 3.296, 6.031], [4.581, 2.198, 6.292], [8.854, 0.055, 7.458], [0.967, 2.433, 13.231], [4.997, 9.32, 18.755], [1.863, 7.658, 7.75], [5.665, 8.022, 10.969], [8.82, 9.241, 16.04], [8.136, 10.658, 16.314], [8.114, 7.74, 5.38], [9.028, 2.14, 23.623], [2.716, 10.767, 15.918], [10.199, 2.411, 19.298], [6.219, 2.137, 23.674], [9.029, 5.642, 23.621], [4.347, 1.686, 15.709], [1.289, 3.888, 21.862], [3.784, 9.138, 23.624], [1.451, 9.206, 16.65], [2.324, 6.942, 18.869], [5.735, 8.56, 16.907], [10.323, 10.886, 23.25], [4.359, 4.046, 17.895], [5.619, 4.11, 19.55], [3.779, 2.144, 23.619], [3.253, 4.987, 15.365], [7.657, 2.139, 22.15], [8.122, 9.204, 19.98], [3.82, 7.387, 21.665], [2.75, 9.203, 20.051], [9.035, 9.14, 23.624], [7.09, 7.59, 17.944], [4.056, 9.294, 15.676], [3.776, 5.642, 23.625], [6.218, 5.638, 23.675], [3.814, 3.895, 21.664], [8.453, 7.261, 19.256], [5.073, 7.388, 23.25], [10.37, 7.966, 16.012], [2.408, 5.64, 22.148], [1.368, 2.056, 18.392], [4.096, 7.562, 19.483], [1.319, 8.843, 18.58], [6.539, 3.889, 21.861], [10.326, 7.389, 23.246], [4.422, 7.058, 17.407], [1.533, 4.025, 17.777], [5.244, 1.973, 19.258], [1.089, 1.53, 16.271], [9.065, 3.887, 21.667], [3.314, 4.892, 13.468], [3.063, 5.484, 17.252], [7.656, 5.639, 22.15], [9.042, 0.543, 19.526], [9.068, 10.887, 21.666], [0.97, 5.639, 23.672], [9.599, 3.993, 15.843], [4.021, 10.998, 19.599], [0.969, 2.138, 23.678], [6.226, 9.14, 23.676], [6.543, 10.888, 21.858], [5.069, 3.889, 23.248], [1.739, 5.719, 12.543], [6.97, 3.725, 18.044], [6.544, 7.39, 21.864], [5.076, 10.887, 23.248], [1.292, 10.889, 21.862], [3.819, 10.885, 21.667], [9.7, 5.51, 18.82], [9.069, 7.39, 21.664], [2.551, 1.952, 20.007], [2.412, 9.14, 22.15], [2.405, 2.139, 22.151], [0.483, 10.577, 19.072], [6.522, 10.534, 16.552], [1.295, 7.39, 21.856], [7.421, 5.516, 20.046], [10.319, 3.887, 23.25], [6.234, 7.876, 14.892], [7.661, 9.139, 22.151], [0.976, 9.137, 23.673], [10.078, 8.036, 18.28], [4.676, 6.293, 13.248], [6.257, 6.237, 14.095], [2.973, 0.611, 17.864], [8.708, 3.818, 19.42], [10.25, 2.245, 14.88], [9.052, 6.381, 16.347], [4.735, 8.861, 13.783], [1.194, 6.387, 16.488], [0.101, 5.156, 17.292], [4.618, 1.618, 13.863], [5.639, 2.345, 17.167], [7.773, 2.039, 20.111], [4.701, 5.765, 19.884], [7.736, 10.655, 13.326], [0.591, 10.448, 12.556], [7.093, 4.942, 15.029], [9.245, 5.834, 13.886], [8.697, 0.941, 17.578], [0.448, 8.43, 14.216], [4.313, 3.229, 13.144]]}, "run_times": ["melt and quench of 2 cells with the learned potential PET-MAD, 64 runs (164 atoms): 2,065 to 4,685 s each on 4 vCPUs (AMD EPYC, Intel Xeon).", "r²SCAN relaxation, 128 runs (164 atoms): 97 to 764 s each on 16 vCPUs (AMD EPYC, Intel Xeon).", "HSE06 single point, 4 runs (164 atoms): 404 to 773 s each on 16 vCPUs (AMD EPYC, Intel Xeon)."]}